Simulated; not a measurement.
{"formula": "AgCuPO4", "space_group": "Pbca", "property": "refractive index and optical absorption", "method": {"name": "r²SCAN by independent particles, moved to HSE06's gap, without excitons, local fields, phonons or spin–orbit coupling", "program": "dft", "known_error": "We have no test on magnets, and in our tests on 54 other crystals with direct gaps over 1.2 eV, it missed the refractive index measured below the gap by 3% on average."}, "notes": ["The onsets share the error of HSE06's gap. In our tests on nine magnetic oxides of copper, HSE06's gap was always wider than the measured one, by 1.4 eV on average.", "Coordinates of k are in the reciprocal axes of the conventional cell.", "The remaining notes are on the crystal's structure and ground state.", "r²SCAN binds monovalent Cu in oxides too weakly against divalent Cu and the metal, by about 0.1 eV for each Cu atom in our test against measurement. So it makes Cu₂O unstable against CuO and Cu, though the real one is stable.", "r²SCAN can choose the wrong magnetic order, or give one to a crystal that really has none."], "caution": "Some of these results are doubtful; see the notes after them.", "values": {"refractive_index_at_long_wavelengths": 1.89, "electronic_permittivity": 3.57, "refractive_index_at_589_nm": 1.96, "refractive_index_at_589_nm_by_polarisation": {"along a": 1.93, "along b": 1.96, "along c": 2.0}, "birefringence_at_long_wavelengths": 0.05, "birefringence_at_589_nm": 0.069, "abbe_number": 12, "onset_of_direct_absorption_at_1_per_μm_eV": 3.18, "onset_above_band_gap_eV": 0.03, "onset_of_direct_absorption_at_10_per_μm_eV": 3.24, "direct_absorption_at_589_nm_per_μm": 0, "efficiency_of_an_ideal_solar_cell_0.5_μm_thick_by_direct_absorption_percent": 2.9}, "structure": {"cell": {"a": 5.631, "b": 7.568, "c": 15.859}, "sites": [["Ag", "8c", 0.1356, 0.1744, 0.2166], ["Cu", "8c", 0.1139, 0.6815, 0.5234], ["P", "8c", 0.0964, 0.5196, 0.8893], ["O", "8c", 0.0431, 0.6563, 0.1126], ["O", "8c", 0.0518, 0.1639, 0.5639], ["O", "8c", 0.139, 0.5797, 0.7988], ["O", "8c", 0.1658, 0.5035, 0.4377]], "relaxed_in": "r²SCAN", "starting_structure": "a measured one from the Crystallography Open Database"}, "ground_state": {"method": "r²SCAN", "program": "dft", "energy_above_hull_meV_per_atom": 6, "magnetic_order": "antiferromagnetic"}, "notes_on_the_results": {"notes": ["Every transition is moved up by 1.93 eV, which makes the least direct gap 3.18 eV, as in HSE06. The band gap in HSE06 is 3.16 eV, and without phonons nothing is absorbed between the two.", "The transition across r²SCAN's least direct gap, at the zone-boundary point k = (0, 0, 0.5), is forbidden or nearly so: its Kane energy 2|p|²/m is under 0.01 eV. No transition at that point up to 3.0 eV higher has a mean Kane energy of 1 eV. But absorption is strong just above that gap, so the transition across the least direct gap doesn't describe the edge.", "Up to 10 eV, the mean ε₂, smoothed by 0.1 eV, has peaks of 2.3 at 3.4 eV and 1.1 at 5.9 eV.", "Sunlight (AM1.5G) offers 1.2 mA/cm² above the band gap of 3.16 eV, of which a film 500 nm thick on a mirror, with no reflection at its front, absorbs 1.1. With only the radiative loss of a perfect absorber with that gap, a film's efficiency would be 2.9%. That is as uncertain as the absorption near the edge.", "The shift exceeds the gap that it corrects, so the strength of the absorption near the edge is uncertain. Where that absorption is strong, the index is uncertain too, even at long wavelengths. In a magnet one shift for all transitions is crude, and those within an ion's own shell, which colour many such crystals, are missing.", "The remaining notes are on the crystal's structure and ground state.", "Without a U, the gap in r²SCAN of a compound with moments on an open d shell can be several times too narrow."]}, "run_times": {"this_property": ["HSE06 single point with band energies (56 atoms, 12 k-points, bands at 8 k-points, spin-polarised): 2.3 min on 32 vCPUs (AMD EPYC).", "r²SCAN single point with independent-particle optics (56 atoms, 60 k-points, 30-point k-mesh for the optics, 420 bands, k·p interpolation between the k-points, spin-polarised): 4.1 min on 16 vCPUs (AMD EPYC).", "r²SCAN single point with independent-particle optics (56 atoms, 60 k-points, 1 k-point for the optics, 69 empty bands, spin-polarised): 5.1 min on 16 vCPUs (AMD EPYC).", "Together these used 3.7 vCPU-hours."]}}